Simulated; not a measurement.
{"formula": "Cu5Zn", "space_group": "Amm2", "property": "Bader charges", "method": {"name": "r²SCAN, with Bader's analysis of the density", "program": "our DFT code", "known_error": "In our tests on over 100 crystals, our DFT code's and VASP's mean charges of an element differed by 0.01 e in the median, and by about 0.3 e at most, in perchlorates, where our DFT code's match a calculation with all the electrons."}, "notes": ["Sites are numbered by element in the order of the structure's list, and are given only where an element's atoms differ by 0.05 e or more.", "A Bader charge is not an oxidation state: in a salt it's usually smaller, and in an alloy it also counts how the atoms share the space.", "Our own script averages the atoms' charges, and gives any maximum of the density on a bond between two like atoms of a non-metal or metalloid to those atoms.", "Electrons between the atoms, as in an electride, count as an atom's unless the density has a maximum there."], "structure": {"cell": {"a": 4.166, "b": 2.566, "c": 13.19}, "sites": [["Cu", "2a", 0, 0, 0], ["Cu", "2a", 0, 0, 0.3304], ["Cu", "2a", 0, 0, 0.6653], ["Cu", "2b", 0.5, 0, 0.1126], ["Cu", "2b", 0.5, 0, 0.7763], ["Zn", "2b", 0.5, 0, 0.4442]], "relaxed_in": "r²SCAN", "starting_structure": "a calculated one from the Alexandria database"}, "values": {"mean_charges_e": {"Cu": -0.04, "Zn": 0.19}, "charges_of_unlike_sites_e": {"Cu1": -0.07, "Cu2": -0.04, "Cu3": 0.0, "Cu4": -0.03, "Cu5": -0.04}, "mean_basin_volumes_Å3": {"Cu": 11.8, "Zn": 11.7}}, "ground_state": {"method": "r²SCAN", "program": "our DFT code", "energy_above_hull_meV_per_atom": 13, "magnetic_order": "none"}, "notes_on_the_results": {"notes": ["The remaining notes are on the crystal's structure and ground state.", "Another structure of this formula, one from Alexandria in space group C2/m, lies 12 meV per atom below the crystal."]}, "run_times": {"this_property": ["Our DFT code, r²SCAN single point with Bader charges (6 atoms, 1,260 k-points): 53 s on 4 vCPUs (Intel Xeon)."]}}